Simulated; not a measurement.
{"formula": "Sc3NSe", "space_group": "Cmcm", "property": "relaxed structure and formation energy", "method": {"name": "r²SCAN", "program": "dft", "known_error": "On compounds other than oxides and halides in our tests, it missed measured formation enthalpies by 0.06 eV per atom and volumes by 1.6% on average. Its competing phases and elements may have used any of our builds. Put on one zero, their energies agreed within 0.13 meV per atom in nine of ten, but about one magnetic run in fifty ended in another state."}, "notes": ["A learned potential took the relaxation's first steps, and DFT finished it. No distortion of lower symmetry was looked for, except any that an order of spins or orbitals brings, so the crystal may be unstable against one.", "The hull is built from a list of measured and predicted phases of these elements, in the same method. Most of those were relaxed by a learned potential and then loosely by DFT, which in a few left the potential's cell as it was.", "In our tests the cohesive energies of 22 transition metals missed by 0.4 eV per atom on average, and a compound carries its elements' errors in proportion.", "The states at the Fermi level are averaged over about 0.1 eV.", "A label such as Sc1 counts that element's sites, in the structure's order.", "The formation energy is relative to hcp Sc (ferromagnetic in r²SCAN, unlike the real metal; the moments lower that metal by about 40 meV per Sc atom), N₂ molecules and trigonal Se.", "Our list of phases has no other structure of this formula, so none was compared."], "structure": {"cell": {"a": 3.464, "b": 11.093, "c": 8.496}, "sites": [["Sc", "4c", 0, 0.0554, 0.25], ["Sc", "8f", 0, 0.3754, 0.0489], ["N", "4a", 0, 0, 0], ["Se", "4c", 0, 0.7485, 0.25]], "relaxed_in": "r²SCAN", "before_relaxation": {"source": "a calculated one from the Alexandria database", "space_group": "Cmcm", "cell": {"a": 3.474, "b": 11.148, "c": 8.533}, "sites": [["Sc", "4c", 0, 0.0553, 0.25], ["Sc", "8f", 0, 0.3753, 0.0486], ["N", "4a", 0, 0, 0], ["Se", "4c", 0, 0.7485, 0.25]]}}, "values": {"formation_energy_eV_per_atom": -1.552, "energy_above_hull_meV_per_atom": 63, "cohesive_energy_eV_per_atom": 5.43, "band_gap_eV": 0.0, "states_at_fermi_level_per_eV_per_atom": 0.57, "unenhanced_sommerfeld_coefficient_mJ_per_K2_per_mol_of_atoms": 1.34, "density_g_per_cm3": 4.63, "volume_Å3_per_atom": 16.33, "magnetic_order": "none", "dimensions_of_bonding": 3, "is_polar": false, "nearest_neighbours_Å": {"Sc–N": 2.21, "Sc–Se": 2.75}, "neighbours": {"Sc1": "2 N at 2.21 Å (148° apart), 3 Se (2 at 2.75 and 1 at 3.40 Å) and 10 Sc (4 at 3.15, 4 at 3.17 and 2 at 3.46 Å)", "Sc2": "2 N at 2.25 Å (100° apart), 3 Se (2 at 2.81 and 1 at 2.89 Å) and 10 Sc at 2.89 to 3.46 Å", "N": "6 Sc (2 at 2.21 and 4 at 2.25 Å)", "Se": "9 Sc (8 at 2.75 to 2.89 and 1 at 3.40 Å)"}, "lowest_mixture_of_other_formulas": [{"formula": "Sc6N5", "space_group": "C2/m", "share_of_atoms": 0.44, "formation_energy_eV_per_atom": -2.002, "structure_is_from": "Alexandria"}, {"formula": "ScSe", "space_group": "P6_3/mmc", "share_of_atoms": 0.4, "formation_energy_eV_per_atom": -1.836, "structure_is_by_analogy": true}, {"formula": "Sc", "share_of_atoms": 0.16}], "energy_above_that_mixture_meV_per_atom": 63}, "notes_on_the_results": {"notes": ["Through its 2 N and 3 Se, Sc1 shares edges with 10 Sc, and corners with 14 Sc (Sc–Se/N–Sc 78 to 180°). Through its 2 N and 3 Se, Sc2 shares edges with 11 Sc, and corners with 12 Sc (Sc–N/Se–Sc 118 to 180°).", "The ScSe in the mixture lies 33 meV per atom below a measured form, which is in space group Fm-3m (COD 1537916).", "No lower state came from starting with parallel or opposed spins. The first, coarse run had moments, which died in the relaxation."]}, "run_times": {"relaxation_and_ground_state": ["The learned potential PET-MAD, first guess at the structure, which DFT may not use (10 atoms): 16 s on 4 vCPUs (AMD EPYC).", "r²SCAN single point, 8 runs (10 atoms): from 10 s (240 k-points, light settings) to 49 s (240 k-points, spin-polarised, light settings) on 4 vCPUs (AMD EPYC), summing to 3.7 min.", "r²SCAN single point, 3 runs (spin-polarised, light settings): from 11 s (10 atoms, 240 k-points) to 15 s (20 atoms, 120 k-points) on 16 vCPUs (AMD EPYC), summing to 39 s.", "r²SCAN relaxation (10 atoms, 288 k-points, spin-polarised, 6 steps): 21 s on 16 vCPUs (AMD EPYC).", "r²SCAN single point with band energies (10 atoms, 288 k-points, bands at 238 k-points): 9 s on 16 vCPUs (AMD EPYC).", "Together these used 34 vCPU-minutes."]}}